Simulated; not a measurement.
{"formula": "Y2ZnSe4", "space_group": "Fd-3m", "property": "Seebeck coefficient against doping and temperature", "of": {"carriers": "electrons"}, "method": {"name": "Boltzmann equation at a constant relaxation time, on r²SCAN's bands with spin–orbit coupling and without rVV10", "program": "The DFT code and BoltzTraP2 26.3.1", "known_error": "In our tests on 18 doped crystals with gaps under 1 eV in r²SCAN, it missed 76 measured coefficients by 24 μV/K in the median, and nine in ten by under 100."}, "notes": ["BoltzTraP2 interpolated the bands from 27 k-points that symmetry leaves distinct, and misses further points near the edges by about 1 meV.", "The undoped values hang on the gap, and the coefficient above all on the assumption that electrons and holes have the same relaxation time. At 300 K they hold only for a perfect crystal, since a real one's defects can outnumber so few carriers. At 300 K the coefficient can be tens of μV/K off, since the sums count no state over 18 kT from the Fermi level.", "Each mass is that of one parabolic band with as many electrons and the same conductivity or Seebeck coefficient. Those are of the electrons alone, and count the undoped crystal's own among them.", "While one sign of carrier conducts, the coefficient depends on how the relaxation time changes with energy, and not on its length. The second set of values has scattering in proportion to the density of states, which in doped crystals missed measurements by more, nearly always falling short, and sometimes had the wrong sign.", "The highest power factor is sought among the dopings of 10¹⁷ to 10²¹ per cm³ that give the coefficient the carriers' own sign, and leave the Fermi level within 0.5 eV of the gap.", "Doping only moves the Fermi level in the static crystal's bands, which is crude at 10²¹ per cm³. Phonon drag and polarons are left out, and whether the crystal can be so doped or so heated isn't calculated.", "The remaining notes are on the crystal's structure and ground state.", "A real form can lie above another if it is made at high pressure or temperature. DFT can also misrank two forms, as r²SCAN puts rutile above anatase, and hcp Co above bcc."], "caution": "Some of these results are doubtful; see the notes after them.", "values": {"net_doping_per_cm3": [1e+18, 1e+19, 1e+20, 1e+21], "seebeck_coefficient_microvolt_per_K": {"300 K": [-292, -122, -35, null], "600 K": [-373, -201, -70, null], "900 K": [-223, -244, -102, null]}, "seebeck_coefficient_with_scattering_by_density_of_states_microvolt_per_K": {"300 K": [-237, -79, -13, null], "600 K": [-323, -144, -30, null], "900 K": [-293, -189, -49, null]}, "conductivity_over_relaxation_time_1e18_per_ohm_m_s": {"300 K": [0.13, 1.2, 9.0, null], "600 K": [0.12, 1.1, 8.8, null], "900 K": [0.29, 1.1, 8.5, null]}, "undoped_seebeck_coefficient_microvolt_per_K": {"300 K": -452, "600 K": -234, "900 K": -165}, "undoped_seebeck_coefficient_with_scattering_by_density_of_states_microvolt_per_K": {"300 K": -840, "600 K": -440, "900 K": -306}, "undoped_conductivity_over_relaxation_time_1e18_per_ohm_m_s": {"300 K": 7.4e-05, "600 K": 0.028, "900 K": 0.25}, "undoped_carriers_of_each_sign_per_cm3": {"300 K": 440000000000000.0, "600 K": 1.8e+17, "900 K": 1.9e+18}, "fermi_level_above_the_conduction_band_bottom_eV": {"300 K": [-0.02, 0.07, 0.3, null], "600 K": [-0.1, 0.04, 0.29, null], "900 K": [-0.14, -0.01, 0.28, null]}, "conductivity_mass_in_electron_masses": {"300 K": [0.22, 0.24, 0.31, null], "600 K": [0.25, 0.26, 0.32, null], "900 K": [0.27, 0.28, 0.33, null]}, "seebeck_mass_in_electron_masses": {"300 K": [0.21, 0.21, 0.25, null], "600 K": [0.22, 0.22, 0.26, null], "900 K": [0.23, 0.24, 0.26, null]}, "highest_power_factor_over_relaxation_time_1e10_W_per_m_K2_s": {"300 K": 1.8, "600 K": 5.0, "900 K": 9.0}, "doping_at_that_power_factor_per_cm3": {"300 K": 8e+18, "600 K": 3e+19, "900 K": 6e+19}, "seebeck_coefficient_at_that_power_factor_microvolt_per_K": {"300 K": -134, "600 K": -131, "900 K": -130}, "gap_of_these_bands_eV": 0.51}, "structure": {"origin_choice": 2, "cell": {"a": 11.412}, "sites": [["Y", "16c", 0, 0, 0], ["Zn", "8b", 0.375, 0.375, 0.375], ["Se", "32e", 0.2492, 0.2492, 0.2492]], "relaxed_in": "r²SCAN+rVV10", "starting_structure": "a calculated one from the Materials Project"}, "ground_state": {"method": "r²SCAN+rVV10", "program": "dft", "energy_above_hull_meV_per_atom": 47, "magnetic_order": "none"}, "notes_on_the_results": {"notes": ["The undoped crystal's own electrons and holes change the coefficient by 10 μV/K or more up to 10¹⁸ per cm³ at 600 K and up to 10¹⁹ at 900 K, and the second set's often at heavier doping and lower temperature too. Those values hang on the gap, and on giving electrons and holes the same relaxation time. r²SCAN usually makes a gap too narrow. HSE06 gives these bands a gap of 0.91 eV.", "The bands have a gap of 0.51 eV, against a gap of 0.64 eV without spin–orbit coupling.", "Within 0.3 eV of their bottom, the conduction bands have minima at Γ (one valley).", "A null Seebeck coefficient at one doping is where the Fermi level would lie over 0.5 eV beyond the gap, which wasn't calculated.", "The remaining notes are on the crystal's structure and ground state.", "Another structure of this formula, one built by analogy with a form of Y₂ZnS₄, in space group Pnma, lies 24 meV per atom below the crystal.", "At its size, the gap in r²SCAN+rVV10 is typically 20 to 40% too narrow, by our tests, and can be under half the real one."]}, "run_times": {"this_property": ["r²SCAN single point, 2 runs (14 atoms): 7 s (3×3×3 k-mesh) and 12 s (5×5×5 k-mesh) on 4 vCPUs (AMD EPYC).", "r²SCAN single point with band energies, 2 runs (14 atoms, 4×4×4 k-mesh): 11 s (bands at 2 k-points) and 21 s (bands at 32 k-points) on 4 vCPUs (AMD EPYC).", "r²SCAN+SOC single point with band energies, 3 runs (14 atoms, 4×4×4 k-mesh): from 12 s (bands at 10 k-points) to 24 s (bands at 31 k-points) on 16 vCPUs (AMD EPYC), summing to 49 s.", "BoltzTraP2, band interpolation and Boltzmann transport (14 atoms, 7 bands, 27 irreducible k-points): 3 s on 4 vCPUs (AMD EPYC).", "BoltzTraP2, band interpolation and search for valleys (14 atoms, 7 bands, 27 irreducible k-points): 2 s on 4 vCPUs (AMD EPYC).", "Together these used 17 vCPU-minutes."]}}